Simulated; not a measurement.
{"material": "amorphous Hf₉₄Y₆ oxide", "nominal_atomic_percent": {"Hf": 31.65, "O": 66.33, "Y": 2.02}, "how_its_cells_were_made": "The learned potential PET-MAD-S 1.6 cooled 6 melts of about 101 atoms (starting temperature 4400 to 4500 K) at 96 to 300 K/ps, with its pressure corrected to DFT's, to 45% of their starting temperature, and then to 300 K in a few ps. VASP, in r²SCAN+rVV10 without spin, then relaxed each glass's atoms and volume at 0 K. Springs kept the hot anions from pairing. So fast a quench leaves more disorder than a real glass has, and the composition may really crystallise or unmix.", "cell": "Number 4 of 6. One cell's values scatter about the glass's.", "atoms_in_the_cell": {"Hf": 32, "O": 67, "Y": 2}, "structure": {"method": "A learned potential's quench, last relaxed in r²SCAN+rVV10 by our DFT code.", "cubic_cell_side_angstrom": 10.864, "positions_angstrom": {"Hf": [[2.09, 0.91, 10.35], [5.09, 1.13, 3.77], [6.02, 6.27, 10.79], [10.86, 1.87, 8.18], [9.03, 7.24, 8.7], [8.25, 8.11, 1.17], [4.7, 9.01, 1.07], [1.84, 10.58, 2.52], [7.78, 0.47, 2.06], [3.79, 9.47, 5.22], [9.39, 4.91, 0.47], [7.4, 2.19, 9.51], [9.69, 9.74, 4.56], [8.38, 2.38, 5.11], [0.44, 9.36, 7.39], [6.43, 3.91, 2.15], [1.55, 7.08, 5.35], [3.21, 1.78, 6.6], [0.64, 3.5, 5.8], [4.28, 4.35, 5.27], [4.68, 7.02, 7.49], [9.3, 5.55, 3.73], [4.45, 3.87, 9.23], [1.75, 4.3, 0.25], [8.15, 10.58, 7.32], [4.83, 1.55, 0.63], [6.68, 8.4, 4.42], [10.33, 2.36, 2.5], [1.12, 5.64, 8.25], [4.8, 10.65, 8.58], [7.48, 5.11, 7.07], [9.94, 10.45, 10.51]], "O": [[0.64, 10.79, 8.93], [0.61, 5.46, 6.2], [2.5, 3.21, 5.2], [9.29, 9.31, 8.57], [2.67, 5.01, 9.46], [9.74, 2.64, 6.62], [2.21, 9.07, 6.5], [0.98, 1.43, 3.12], [8.57, 4.02, 2.3], [3.25, 0.16, 4.02], [8.08, 6.93, 4.38], [3.06, 1.04, 8.56], [10.06, 10.73, 6.4], [2.75, 8.87, 1.61], [4.29, 0.04, 6.62], [9.08, 1.07, 8.96], [0.11, 3.87, 1.4], [5.37, 8.19, 2.86], [10.21, 3.56, 4.21], [7.97, 9.37, 5.71], [10.7, 8.37, 5.67], [2.74, 6.55, 7.23], [5.66, 10.86, 1.9], [0.2, 5.44, 10.22], [5.33, 1.95, 9.5], [0.27, 6.46, 3.8], [0.75, 2.32, 10.1], [0.83, 10.6, 0.62], [9.51, 6.53, 1.9], [7.01, 2.06, 3.42], [9.34, 5.51, 7.83], [4.66, 8.7, 8.48], [5.12, 7.98, 5.69], [2.15, 5.74, 1.55], [4.24, 10.53, 10.53], [5.19, 5.77, 9.0], [6.91, 5.9, 1.69], [0.87, 3.67, 7.88], [2.99, 5.74, 4.67], [1.23, 1.5, 6.59], [9.18, 0.87, 3.8], [9.48, 1.14, 1.14], [6.48, 8.27, 0.22], [0.2, 9.41, 3.1], [7.27, 7.08, 7.74], [8.12, 10.08, 0.49], [5.74, 10.25, 4.51], [8.26, 6.51, 10.41], [7.97, 4.37, 5.24], [4.86, 2.35, 5.27], [2.98, 0.87, 1.35], [0.28, 7.55, 8.28], [5.56, 5.46, 6.36], [8.13, 9.31, 2.98], [3.25, 2.84, 10.72], [8.62, 3.55, 10.25], [6.93, 1.9, 0.7], [6.81, 3.68, 8.28], [5.58, 4.2, 0.25], [7.45, 1.32, 6.39], [3.91, 3.51, 7.37], [2.67, 8.2, 4.05], [5.23, 4.81, 3.52], [6.76, 0.02, 8.71], [4.78, 2.57, 2.32], [10.05, 8.47, 0.26], [4.37, 7.02, 0.63]], "Y": [[0.75, 7.53, 1.85], [3.86, 6.51, 2.81]]}}, "density": {"method": "The volume that VASP's r²SCAN+rVV10 gave after the learned potential's quench.", "known_error": "It was 4% from the measured density (root mean square) in 45 oxide glasses and dense films.", "g_per_cm3": 9.01}, "thermal_conductivity": {"method": "Calculated by the harmonic theory of Allen and Feldman, in r²SCAN+rVV10 without spin, by our plane-wave PAW DFT code. That relaxed the cell's atoms again at its volume, to 0.003 eV/Å, and found its force constants by perturbation theory, at 500 eV and Γ. They were interpolated to 4×4×4 wavevectors, with the long-ranged forces of the Born charges. A mode's diffusivity sums its couplings to the others by the heat flux, and we gave that sum's delta function a Gaussian's standard deviation of 1.1 meV, which is four spacings of the lower half of the modes. The modes have Bose–Einstein statistics, and the structure is frozen at every temperature. Anharmonicity, the long free paths of sound waves, any electrons' heat and a film's interfaces are left out.", "known_error": "It usually reads low, and it failed its check on films. For about 55 bulk oxide glasses at room temperature, it gave a median 0.8 of the measured value, and 0.65 to 1.1 for eight in ten. About a quarter of those were measured as diffusivities, which we multiplied by our own heat capacities. For 19 oxide and nitride films the median was 0.8 too, but that range was 0.5 to 1.6, and it predicted the changes between one laboratory's films no better than assuming none. In–Zn and In–Ga–Zn oxides read 0.45 to 0.75, and no oxide of Hf or Zr could be checked. Other temperatures are nearly unchecked, and the cold values can be much lower still, as Si₃N₄'s was at 100 K.", "at_300_k_w_per_m_k": 0.829, "along_x_y_and_z_at_300_k_w_per_m_k": [0.853, 0.822, 0.812], "by_temperature_w_per_m_k": {"100 K": 0.415, "150 K": 0.568, "200 K": 0.684, "250 K": 0.768, "300 K": 0.829, "400 K": 0.904, "500 K": 0.946, "600 K": 0.971}}, "dielectric_response": {"method": "Perturbation theory in r²SCAN+rVV10 by our DFT code, on a shifted 2×2×2 mesh, with the ions' part from the harmonic modes at Γ. One soft mode can dominate that part in a cell.", "known_error": "These weren't themselves checked against measurements. In 356 oxide cells both constants were a median 2% above those of a method in VASP, whose static constant erred by about 25% against measured oxides. That one was 1.6 to 1.8 times too high for five of nine films with much La or Zr, and only 0.4 to 0.6 of the four highest measured constants, those of Nb₂O₅, SrTa₂O₆, LaLuO₃ and a bismuth borate.", "electronic_dielectric_constant": 4.27, "static_dielectric_constant": 18.6, "mean_born_charges_e": {"Hf": 4.97, "O": -2.49, "Y": 3.96}}, "notes_on_the_results": {"remarks": ["3 of the 6 melts showed Bragg peaks at first, and ended amorphous only when cooled again, faster."]}, "run_times": ["r²SCAN+rVV10 relaxation, perturbation theory with a field and Allen–Feldman sums in our DFT code (101 atoms): 845 s on 16 vCPUs (AMD EPYC)."]}